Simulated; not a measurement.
{"formula": "CaLaBi6", "space_group": "P4/mmm", "property": "plasma frequency and Fermi velocity", "method": {"name": "r²SCAN+rVV10", "program": "The DFT code and BoltzTraP2 26.3.1", "known_error": "In our tests on 28 metals, its plasma frequencies missed the measured ones by 13% in the median and were mostly too high, most of all in the magnets Fe and FeSn, at 1.7 and 2.6 times the measured."}, "notes": ["BoltzTraP2 interpolated the bands from 1372 irreducible k-points. The sums over the Fermi surface are at 300 K, without spin–orbit coupling. The plasma frequency is Drude's, unscreened. All electrons are taken to have one mean free path λ, which isn't calculated. Correlations that make electrons heavier are left out."], "structure": {"cell": {"a": 4.929, "c": 10.043}, "sites": [["Ca", "1a", 0, 0, 0], ["La", "1b", 0, 0, 0.5], ["Bi", "1c", 0.5, 0.5, 0], ["Bi", "1d", 0.5, 0.5, 0.5], ["Bi", "4i", 0, 0.5, 0.2458]], "relaxed_in": "r²SCAN+rVV10", "starting_structure": "a calculated one from the Alexandria database"}, "values": {"plasma_frequency_eV": 6.06, "rms_fermi_velocity_1e5_m_per_s": 9.17, "resistivity_times_mean_free_path_1e-16_ohm_m2": 13.3, "lowest_plasma_frequency_eV": 6.05, "highest_plasma_frequency_eV": 6.06, "resistivity_times_mean_free_path_along_best_axis_1e-16_ohm_m2": 13.2, "resistivity_times_mean_free_path_along_worst_axis_1e-16_ohm_m2": 13.5}, "ground_state": {"method": "r²SCAN+rVV10", "program": "dft", "energy_above_hull_meV_per_atom": 39, "magnetic_order": "none"}, "notes_on_the_results": {"notes": ["The plasma frequency is 6.06 eV in the ab plane and 6.05 along c, with a root mean square of 6.06. On their own k-mesh, these sums have 0.51 states per eV and atom at the Fermi level.", "The resistivity times λ is 13.2 × 10⁻¹⁶ Ω m² in the ab plane and 13.5 along c, with a harmonic mean of 13.3.", "The remaining notes are on the crystal's structure and ground state.", "Spin–orbit coupling takes the ground state's density of states at the Fermi level from 0.48 to 0.60 per eV per atom."]}, "run_times": {"this_property": ["r²SCAN+rVV10 single point with band energies (8 atoms, 192 k-points, bands at 40 k-points): 18 s on 4 vCPUs (AMD EPYC).", "r²SCAN+rVV10 single point with band energies, 8 runs (8 atoms, 192 k-points): from 11 s (bands at 105 k-points) to 33 s (bands at 1,372 k-points) on 16 vCPUs, summing to 2.4 min.", "BoltzTraP2, band interpolation and Boltzmann transport, 5 runs (8 atoms): from 11 s (6 bands, 40 irreducible k-points) to 23 s (7 bands, 1,372 irreducible k-points) on 4 vCPUs (AMD EPYC), summing to 73 s.", "Together these used 45 vCPU-minutes."]}}